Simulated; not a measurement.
{"formula": "Eu2AsI", "space_group": "R-3m", "property": "optical response and colour of a metal", "method": {"name": "r²SCAN+rVV10", "program": "dft", "known_error": "In our tests on 21 metals, its reflectance near 633 nm missed the measured one by 4 percentage points in the median, but by 19 to 28 in copper, TiN and AuAl₂, and in an earlier test by 38 in VN."}, "notes": ["The spectrum is that of independent particles, without local fields or spin–orbit coupling. The free electrons' damping isn't calculated, but taken as 0.1 eV. The transitions between bands are smeared by 0.1 eV, and their lifetimes, which would smooth peaks and dips, are left out.", "A reflectance is a flat surface's at normal incidence, and the colour is that of its mirror reflection in daylight. They and ε are means over polarisations. The film is free-standing and has that mean ε, and the sunlight is AM1.5G. The sphere is far smaller than the wavelength, and a value for a range is a mean over photon energy.", "These are the figures of the magnetic order that is given, and can change much with that order. The plasma energy and colour can be far off if the moments are false. r²SCAN+rVV10 misplaces the f levels of Eu, so the transitions from or to them are unreliable.", "The lowest plasmon is taken as the first energy at which ε₁ rises through zero with an ε₂ under 2, or under 5 if that zero is sharp. The strongest peak of energy loss can lie far higher. Over 8 eV ε₁ often grazes zero, so the plasmon can be many eV wide, and another zero could have counted. Its energy hasn't been tested against measurement.", "The remaining notes are on the crystal's structure and ground state.", "r²SCAN can make the volume of a compound of divalent Eu 5% too small."], "caution": "The crystal's structure or ground state is in some doubt; see the notes after the results.", "values": {"unscreened_plasma_energy_of_free_electrons_eV": 0.76, "least_unscreened_plasma_energy_over_polarisations_eV": 0.63, "polarisation_of_plasmon_and_onset": "across c", "lowest_plasmon_eV": 11.71, "interband_onset_eV": null, "reflectance_percent": {"450 nm": 25, "550 nm": 24, "633 nm": 23, "650 nm": 23}, "permittivity_at_633_nm": {"ε1": 7.1, "ε2": 2.8}, "interband_ε2": {"0.5 eV": 13, "0.75 eV": 8.2, "1 eV": 5.1, "1.25 eV": 3.0, "1.5 eV": 1.9, "2 eV": 3.0, "3 eV": 4.9, "5 eV": 5.7}, "colour_CIELAB": {"L*": 56, "a*": 0, "b*": -2, "C*": 2}, "sunlight_absorbed_by_an_opaque_piece_percent": 77, "daylight_through_a_10_nm_film_percent": 65, "width_of_hyperbolic_range_eV": 0.0, "absorption_of_a_small_sphere_in_water_um2_per_um3": {"400 to 700 nm": 8.5, "700 to 1350 nm": 5.3}, "mean_interband_ε2_from_800_to_2500_nm": 5.7}, "structure": {"cell": {"a": 4.448, "c": 22.652}, "sites": [["Eu", "6c", 0, 0, 0.2647], ["As", "3a", 0, 0, 0], ["I", "3b", 0, 0, 0.5]], "relaxed_in": "r²SCAN+rVV10", "starting_structure": "a calculated one, made by putting other elements into a structure from the Materials Project or the Crystallography Open Database and relaxing it with the learned potential PET-OMat"}, "ground_state": {"method": "r²SCAN+rVV10", "program": "dft", "energy_above_hull_meV_per_atom": 0, "magnetic_order": "ferromagnetic"}, "notes_on_the_results": {"notes": ["The free electrons' plasma energy is 0.76 eV (0.8 across c and 0.6 along c). The plasmon is given for light polarised across c, where the crystal conducts best. With the transitions between bands, the lowest plasmon lies at 11.71 eV, where that polarisation's ε₁ rises through zero and ε₂, with the free electrons' part, is 1.1.", "Up to 8 eV, the mean ε₂ of the transitions between bands has a local peak of 6.4 at 5.5 eV. For light polarised across c, the ε₂ of the transitions between bands is already over 1 at 0.3 eV, the lowest energy that is looked at, so no onset is given. A clear window, in which it stays under 1 just above the plasmon, is looked for only where the plasmon lies under 5 eV.", "Between 0.5 and 5 eV, a small sphere of it in water absorbs with its most prominent peak at 1.05 eV, where its cross-section for each volume is 7.6 μm² per μm³ and ε is 3.1 + 4.9i for the polarisation that absorbs most. By 5 eV that cross-section has risen further, to 35. The sphere's plasmon needs ε₁ near −3.5 and a small ε₂.", "From 7.15 eV to 7.81 eV, ε₁ is negative for one polarisation and positive for another. But to count as hyperbolic it has to be larger in size than ε₂ in both, and no such range is 0.05 eV wide. Within that stretch it comes nearest at 7.40 eV, where ε is −1.1 + 4.9i across c and 1.3 + 5.7i along c.", "The remaining notes are on the crystal's structure and ground state.", "r²SCAN puts europium's filled 4f states too high, which often closes a gap, and then makes its magnetic order unreliable. In that functional the crystal's electrons nearly fill whole bands, so the real one may well be a semiconductor.", "Spin–orbit coupling takes the ground state's density of states at the Fermi level from 0.33 to 1.04 per eV per atom. So large a change may come from a sharp peak, and is then unreliable.", "r²SCAN+rVV10 can choose the wrong magnetic order in a metal."]}, "run_times": {"this_property": ["r²SCAN+rVV10 single point with independent-particle optics (4 atoms, 2,048 k-points, 101 bands, k·p interpolation between the k-points, spin-polarised): 94 s on 16 vCPUs (Intel Xeon)."]}}